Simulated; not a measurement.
{"formula": "YBiSe3", "space_group": "P2_1/m", "property": "band gap", "method": {"name": "HSE06, without phonons or spin–orbit coupling, but for the values that name the coupling", "program": "dft", "known_error": "In our tests on 56 compounds of Tl, Pb or Bi, HSE06 without spin–orbit coupling missed the measured gap by 0.5 eV on average, and was usually too wide."}, "notes": ["HSE06's band edges were sought on its k-mesh, at points where the ground state's bands lie at or near their edges, and where its own levels pointed to a narrower gap. So a place that symmetry doesn't fix is usually taken from those bands, and is only rough.", "The change that spin–orbit coupling makes to the gap is from HSE06 made self-consistent with it.", "The gap with the coupling is the one to compare with measurement.", "In our tests on 16 gaps under 4 eV, HSE06 with the coupling was 0.2 eV narrower than measured on average, and it can be 1 eV narrower in an ionic crystal.", "Coordinates of k are in the reciprocal axes of the conventional cell."], "structure": {"cell": {"a": 7.117, "b": 4.118, "c": 10.389, "beta": 100.81}, "sites": [["Y", "2e", 0.235, 0.25, 0.4784], ["Bi", "2e", 0.3505, 0.25, 0.8555], ["Se", "2e", 0.5559, 0.25, 0.3531], ["Se", "2e", 0.748, 0.25, -0.0154], ["Se", "2e", 0.9761, 0.25, 0.6638]], "relaxed_in": "r²SCAN+rVV10", "starting_structure": "a calculated one from the Alexandria database"}, "values": {"band_gap_eV": 1.92, "gap_type": "indirect", "valence_top_at": "near k = (0, 0.05, 0.5)", "conduction_bottom_at": "zone-boundary point k = (0.5, 0, −0.5)", "least_direct_gap_eV": 1.96, "least_direct_gap_at": "zone-boundary point k = (0, 0, 0.5)", "band_gap_with_spin_orbit_eV": 1.05, "least_direct_gap_with_spin_orbit_eV": 1.28}, "ground_state": {"method": "r²SCAN+rVV10", "program": "dft", "energy_above_hull_meV_per_atom": 36, "band_gap_eV": 1.63, "band_gap_with_spin_orbit_eV": 0.85, "magnetic_order": "none"}, "run_times": {"this_property": ["HSE06 single point with band energies, 2 runs (10 atoms): 20 s (18 k-points, bands at 3 k-points) and 33 s (36 k-points, bands at 6 k-points) on 16 vCPUs (AMD EPYC).", "HSE06+SOC single point with band energies (10 atoms, 18 k-points, bands at 3 k-points): 89 s on 32 vCPUs (AMD EPYC).", "Together these used 62 vCPU-minutes."]}}